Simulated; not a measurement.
{"formula": "Sr6Ga2RuO12", "space_group": "C2/m", "property": "Mössbauer parameters", "of": {"nucleus": "99Ru"}, "method": {"name": "r²SCAN", "program": "dft", "known_error": "In our tests its isomer shifts missed 11 measured ones by 0.06 mm/s on average, of a range of 1.9."}, "notes": ["The parameters are for atoms at rest. Velocities are for the γ ray of 89.4 keV. The coupling is eQVzz, for the excited level's tabulated quadrupole moment Q of +231 mb (Stone, IAEA, INDC(NDS)-0833, 2021).", "The hyperfine field rests on the calculated magnetic order, leaves out its orbital and dipolar parts, which can be as large, and isn't given as a value. In our tests on two oxides, with parallel spins, it was 0.9 and 2.9 times the measured one.", "The isomer shift is against Ru metal, from the density at the nucleus by a straight line that is fitted to the measured shifts of 11 sites. Four of those are complex ions, which we calculated in salts of our own choice. We haven't compared this nucleus's calculated couplings with measured ones.", "The gradients are those of the magnetic state, whose order, uneven filling of the orbitals or slight distortion can give a site a gradient or an asymmetry that the structure's symmetry forbids.", "The gradient at Ru depends on how its open d shell is filled, which spin–orbit coupling, left out here, can change. In our tests on four salts of Fe with nearly degenerate d orbitals, the splittings were mostly 1.6 to 3 times too large.", "The remaining notes are on the crystal's structure and ground state.", "r²SCAN can choose the wrong magnetic order, or give one to a crystal that really has none."], "caution": "The crystal's structure or ground state is in some doubt; see the notes after the results.", "values": {"sites": {"Ru": {"isomer_shift_mm_per_s": 0.25, "quadrupole_coupling_mm_per_s": -0.89, "Vzz_1e21_V_per_m2": -11.5, "asymmetry": 0.5, "Vzz_axis": "towards a neighbouring O", "contact_hyperfine_field_T": null}}}, "structure": {"cell": {"a": 16.57, "b": 5.521, "c": 6.813, "beta": 113.8}, "sites": [["Sr", "4i", 0.1244, 0, 0.7182], ["Sr", "4i", 0.2196, 0, 0.2877], ["Sr", "4i", 0.4522, 0, 0.7078], ["Ga", "4i", 0.3301, 0, 0.999], ["Ru", "2a", 0, 0, 0], ["O", "4e", 0.25, 0.25, 0], ["O", "4i", 0.0522, 0, 0.3137], ["O", "4i", 0.2855, 0, 0.6819], ["O", "4i", 0.3907, 0, 0.3169], ["O", "8j", 0.0808, 0.2445, 0.9995]], "relaxed_in": "r²SCAN", "starting_structure": "a guess, made by putting other elements into another crystal's structure, and relaxing or resizing it with learned potentials"}, "ground_state": {"method": "r²SCAN", "program": "dft", "energy_above_hull_meV_per_atom": 17, "magnetic_order": "antiferromagnetic"}, "notes_on_the_results": {"notes": ["At Ru the calculation gives a contact hyperfine field of size 34.7 T.", "By Löwdin's projections, Ru's d orbitals hold 5.96 electrons, and dxy + dx²−y² − (dxz + dyz)/2 − dz² is −0.27, with z along the axis of Vzz. These counts move charge from anions to cations, so they compare only between sites with like neighbours, and to about 0.03 electron. A positive imbalance makes Vzz more positive, but uneven p orbitals, which aren't counted, often outweigh it.", "The remaining notes are on the crystal's structure and ground state.", "In its magnetic order, a distortion strains the crystal by up to 0.7% and shifts atoms by up to 0.04 Å, which is averaged out in the structure that is given.", "Without a U, the gap in r²SCAN of a compound with moments on an open d shell can be several times too narrow.", "The ground state leaves out spin–orbit coupling, which is strong on Ru, and can change or remove the moments, and with them the order and any gap."]}, "run_times": {"this_property": ["r²SCAN single point with electric field gradients (42 atoms, 192 k-points, spin-polarised): 3.0 min on 16 vCPUs (AMD EPYC).", "r²SCAN single point (42 atoms, 192 k-points, spin-polarised): 4.5 min on 16 vCPUs (AMD EPYC).", "Together these used 2.0 vCPU-hours."]}}